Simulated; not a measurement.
{"formula": "Na2ZnSi2O6", "space_group": "Fdd2", "property": "Seebeck coefficient against doping and temperature", "of": {"carriers": "electrons"}, "method": {"name": "Boltzmann equation at a constant relaxation time, on r²SCAN's bands with spin–orbit coupling", "program": "The DFT code and BoltzTraP2 26.3.1", "known_error": "In our only tests with gaps over 1 eV in r²SCAN, on three oxides and TiCoSb, whose gaps reach 2.2 eV, it fell short of all 14 measured coefficients, typically by a third. Our checks add no k-points between the lines that a note describes, so a value can occasionally be off by several times what they show, above all where many bands cross near an edge, as in a supercell."}, "notes": ["Each mass is that of one parabolic band with as many electrons and the same conductivity or Seebeck coefficient.", "The values without an axis are for grains of all orientations side by side.", "While one sign of carrier conducts, the coefficient depends on how the relaxation time changes with energy, and not on its length. The second set of values has scattering in proportion to the density of states, which in doped crystals missed measurements by more, nearly always falling short, and sometimes had the wrong sign.", "The highest power factor is sought among the dopings of 10¹⁷ to 10²¹ per cm³ that give the coefficient the carriers' own sign, and leave the Fermi level within 0.5 eV of the gap.", "Doping only moves the Fermi level in the static crystal's bands, which is crude at 10²¹ per cm³. Phonon drag and polarons are left out, and whether the crystal can be so doped or so heated isn't calculated.", "The remaining notes are on the crystal's structure and ground state.", "The gap in r²SCAN is typically 20 to 30% too narrow, by our tests."], "values": {"net_doping_per_cm3": [1e+18, 1e+19, 1e+20, 1e+21], "seebeck_coefficient_microvolt_per_K": {"300 K": [-398, -208, -66, null], "600 K": [-488, -293, -120, null], "900 K": [-542, -345, -162, null]}, "seebeck_coefficient_with_scattering_by_density_of_states_microvolt_per_K": {"300 K": [-354, -168, -43, null], "600 K": [-442, -248, -85, null], "900 K": [-493, -297, -120, null]}, "seebeck_coefficient_by_axis_microvolt_per_K": {"a": {"300 K": [-398, -208, -66, null], "600 K": [-488, -293, -120, null], "900 K": [-542, -345, -162, null]}, "b": {"300 K": [null, null, -66, null], "600 K": [-488, -293, -120, null], "900 K": [-542, -345, -162, null]}, "c": {"300 K": [-398, -208, -66, null], "600 K": [-488, -293, -120, null], "900 K": [-542, -345, -162, null]}}, "conductivity_over_relaxation_time_1e18_per_ohm_m_s": {"300 K": [0.058, 0.58, 5.6, null], "600 K": [0.057, 0.57, 5.5, null], "900 K": [0.056, 0.56, 5.4, null]}, "conductivity_over_relaxation_time_by_axis_1e18_per_ohm_m_s": {"a": {"300 K": [0.058, 0.57, 5.5, null], "600 K": [0.056, 0.56, 5.5, null], "900 K": [0.055, 0.55, 5.4, null]}, "b": {"300 K": [null, null, 5.6, null], "600 K": [0.057, 0.57, 5.5, null], "900 K": [0.055, 0.55, 5.4, null]}, "c": {"300 K": [0.059, 0.59, 5.7, null], "600 K": [0.058, 0.58, 5.6, null], "900 K": [0.057, 0.57, 5.5, null]}}, "fermi_level_above_the_conduction_band_bottom_eV": {"300 K": [-0.05, 0.02, 0.16, null], "600 K": [-0.16, -0.04, 0.14, null], "900 K": [-0.29, -0.11, 0.12, null]}, "conductivity_mass_in_electron_masses": {"300 K": [0.48, 0.49, 0.5, null], "600 K": [0.49, 0.5, 0.51, null], "900 K": [0.51, 0.51, 0.52, null]}, "seebeck_mass_in_electron_masses": {"300 K": [0.48, 0.48, 0.48, null], "600 K": [0.48, 0.48, 0.49, null], "900 K": [0.48, 0.48, 0.49, null]}, "highest_power_factor_over_relaxation_time_1e10_W_per_m_K2_s": {"300 K": 2.9, "600 K": 8.0, "900 K": 15}, "doping_at_that_power_factor_per_cm3": {"300 K": 3e+19, "600 K": 8e+19, "900 K": 2e+20}, "seebeck_coefficient_at_that_power_factor_microvolt_per_K": {"300 K": -130, "600 K": -132, "900 K": -133}, "gap_of_these_bands_eV": 4.6}, "structure": {"cell": {"a": 7.11, "b": 21.394, "c": 7.393}, "sites": [["Na", "16b", 0.0178, 0.1726, 0], ["Zn", "8a", 0, 0, 0.0242], ["Si", "16b", 0.0357, 0.1668, 0.548], ["O", "16b", 0.0275, 0.2677, 0.1326], ["O", "16b", 0.0473, 0.4216, 0.6524], ["O", "16b", 0.0963, 0.1184, 0.7143]], "relaxed_in": "r²SCAN", "starting_structure": "a measured one from the Crystallography Open Database"}, "ground_state": {"method": "r²SCAN", "program": "dft", "energy_above_hull_meV_per_atom": 0, "magnetic_order": "none"}, "notes_on_the_results": {"notes": ["The bands have a gap of 4.60 eV, against a gap of 4.61 eV without spin–orbit coupling.", "Within 0.3 eV of their bottom, the conduction bands have minima at Γ (one valley).", "The sums count the calculated bands' states within 1.2 eV of the band edges, with BoltzTraP2's limit on the Fermi function's argument (fd._FD_XMAX) set to 60. For the second set, our script finds the mean squared velocity at each energy in bins of 0.005 meV, on up to eight randomly shifted k-meshes.", "BoltzTraP2 interpolated the bands from 226 k-points that symmetry leaves distinct, and misses further points near the edges by about 1 meV. The crystal's lattice planes lie up to 10.7 Å apart, so each k-point near a band edge was put on a line of 12 across the zone, at right angles to those planes. As a check, the sums were repeated with lines of half as many, and with a Fourier series that is smoother from one line to the next, each time with other random shifts. That changes the given tables of Seebeck coefficients and conductivities by 5% or less, with a coefficient's size taken as at least 86 μV/K and at most 500. Any that it changes by over 5%, or doesn't give, is null, as is an axis's coefficient wherever its conductivity is. So is any mass or power factor that rests on one, or itself changes by over 10%, or whose best doping isn't settled.", "A Seebeck coefficient is also null where the Fermi level would lie over 0.5 eV beyond the gap, which wasn't calculated."]}, "run_times": {"this_property": ["r²SCAN+SOC single point with band energies, 3 runs (22 atoms, 48 k-points): from 27 s (bands at 30 k-points) to 58 s (bands at 72 k-points) on 16 vCPUs (AMD EPYC), summing to 1.9 min.", "r²SCAN+SOC single point with band energies (22 atoms, 48 k-points, bands at 139 k-points): 3.3 min on 16 vCPUs (Intel Xeon).", "BoltzTraP2, band interpolation and Boltzmann transport, 3 runs (22 atoms, 30 bands): from 25 s (226 irreducible k-points) to 36 s (159 irreducible k-points) on 4 vCPUs (AMD EPYC), summing to 95 s.", "BoltzTraP2, band interpolation and search for valleys (22 atoms, 30 bands, 93 irreducible k-points): 3 s on 4 vCPUs (AMD EPYC).", "Together these used 90 vCPU-minutes."]}}